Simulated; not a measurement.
{"formula": "Tl2CuCdCl6", "space_group": "I4/m", "property": "Bader charges", "method": {"name": "r²SCAN+U+rVV10 (U = 3 eV on Cu), with Bader's analysis of the density", "program": "our DFT code", "known_error": "In our tests on over 100 crystals, our DFT code's and VASP's mean charges of an element differed by 0.01 e in the median, and by about 0.3 e at most, in perchlorates, where our DFT code's match a calculation with all the electrons."}, "notes": ["Sites are numbered by element in the order of the structure's list, and are given only where an element's atoms differ by 0.05 e or more.", "A Bader charge is not an oxidation state: in a salt it's usually smaller, and in an alloy it also counts how the atoms share the space.", "Our own script averages the atoms' charges, and gives any maximum of the density on a bond between two like atoms of a non-metal or metalloid to those atoms.", "The values leave out spin–orbit coupling.", "The remaining notes are on the crystal's structure and ground state.", "In our tests on five chlorides and bromides, the gap in r²SCAN with a U was up to 1.5 eV too narrow.", "r²SCAN+U+rVV10 can choose the wrong magnetic order, or give one to a crystal that really has none.", "Where Cu is beyond divalent, the gap and the moments can be false: r²SCAN with a U gave both to LaCuO₃, whose films are paramagnetic metals (Wang et al., arXiv:2504.07369, 2025)."], "structure": {"cell": {"a": 6.789, "c": 10.785}, "sites": [["Tl", "4d", 0, 0.5, 0.25], ["Cu", "2a", 0, 0, 0], ["Cd", "2b", 0, 0, 0.5], ["Cl", "4e", 0, 0, 0.265], ["Cl", "8h", 0.1713, 0.2902, 0]], "relaxed_in": "r²SCAN+U+rVV10 (U = 3 eV on Cu)", "starting_structure": "a calculated one from the Alexandria database"}, "values": {"mean_charges_e": {"Tl": 0.78, "Cu": 1.03, "Cd": 1.22, "Cl": -0.64}, "charges_of_unlike_sites_e": {"Cl1": -0.68, "Cl2": -0.62}, "mean_basin_volumes_Å3": {"Tl": 30.2, "Cu": 10.9, "Cd": 15.4, "Cl": 27.0}}, "ground_state": {"method": "r²SCAN+U+rVV10", "program": "our DFT code", "energy_above_hull_meV_per_atom": 30, "magnetic_order": "antiferromagnetic"}, "run_times": {"this_property": ["Our DFT code, r²SCAN+U+rVV10 single point with Bader charges (20 atoms, 108 k-points, spin-polarised): 79 s on 16 vCPUs (Intel Xeon)."]}}